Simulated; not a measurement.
{"formula": "Pd2SeBr2", "space_group": "I4_1/amd", "property": "orbital make-up of the electronic states", "method": {"name": "r²SCAN+rVV10, with Löwdin's projections of the states", "program": "our DFT code", "known_error": "In our tests on 61 crystals, our DFT code and VASP agreed within 0.05 eV on a centre and 1 point on a share nine times in ten, but another choice of orbitals often changes a share by 10 to 60% of itself, and typically moves a centre by 0.1 eV, or by 0.3 for an early metal's d and 0.7 for a metal's p."}, "notes": ["Our DFT code projects the states on free atoms' orbitals, made orthogonal by Löwdin's method, and our own script averages over energy, so counts and shares are approximate.", "A shell's centre is the mean energy of the middle 80% of its filled states, over all its element's atoms, and its marks are the means around their 10% and 90% points. Its count includes its share of the bonds, so a formally empty shell has one too.", "Energies are from the valence-band top, and states are counted down to −12 eV, or −17 for Se 4p and Br 4p. A shell may have gaps between its marks, so its centre is a mean and needn't be a level. Weight in a distant band can pull a mark far out, and the centre too.", "The shares of the highest filled and the lowest empty state are means over any states that are degenerate with them. Those within 0.3 eV can differ, since a flatter band nearby can outweigh that state.", "The rest of the states lies in shells that aren't named, such as most elements' outer s, or in no orbital, as between the atoms. Most metals' empty p shells aren't projected on, so their neighbours' counts and shares take in part of that weight.", "These states are calculated without spin–orbit coupling, which would split Br 4p and Se 4p."], "caution": "The crystal's structure or ground state is in some doubt; see the notes after the results.", "values": {"filled_shells": {"Pd 4d": {"electrons_per_atom": 9.0, "centre_eV": -2.08, "lower_mark_eV": -4.7, "upper_mark_eV": -0.6}, "Se 4p": {"electrons_per_atom": 4.3, "centre_eV": -3.23, "lower_mark_eV": -5.5, "upper_mark_eV": -0.5}, "Br 4p": {"electrons_per_atom": 5.3, "centre_eV": -2.85, "lower_mark_eV": -4.8, "upper_mark_eV": -0.7}}, "shares_within_0.3_eV_of_the_valence_band_top_percent": {"Pd 4d": 45, "Se 4p": 29, "Br 4p": 24, "the rest": 2}, "shares_within_0.3_eV_of_the_conduction_band_bottom_percent": {"Pd 4d": 49, "Br 4p": 27, "Se 4p": 14, "the rest": 11}, "shares_of_the_highest_filled_state_percent": {"Se 4p": 53, "Pd 4d": 39, "Br 4p": 6, "the rest": 2}, "shares_of_the_lowest_empty_state_percent": {"Pd 4d": 52, "Br 4p": 28, "Se 4p": 8, "the rest": 12}}, "structure": {"origin_choice": 2, "cell": {"a": 7.182, "c": 12.776}, "sites": [["Pd", "8c", 0, 0, 0], ["Se", "4a", 0, 0.75, 0.125], ["Br", "8e", 0, 0.25, 0.1327]], "relaxed_in": "r²SCAN+rVV10", "starting_structure": "a calculated one, made by putting other elements into a structure from the Materials Project or the Crystallography Open Database and relaxing it with the learned potential PET-OMat"}, "ground_state": {"method": "r²SCAN+rVV10", "program": "our DFT code", "energy_above_hull_meV_per_atom": 108, "magnetic_order": "none"}, "notes_on_the_results": {"notes": ["The remaining notes are on the crystal's structure and ground state.", "In our tests on compounds of Rh, Ir, Pd, Pt or Au with oxygen or a halogen, so narrow a gap in r²SCAN+rVV10 was typically 45 to 65% narrower than HSE06's, which may itself be too wide."]}, "run_times": {"this_property": ["Our DFT code, r²SCAN+rVV10 single point with density of states (10 atoms, 5×5×5 k-mesh, 9×9×9 k-mesh for the density of states): 26 s on 16 vCPUs (Intel Xeon)."]}}